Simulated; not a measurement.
{"formula": "Cs2InP", "space_group": "Amm2", "property": "electric field gradients and quadrupole couplings", "method": {"name": "r²SCAN+rVV10", "program": "dft", "known_error": "In our tests on 74 crystals, 83 quadrupole couplings of various elements lay typically 10% from the measured ones, and within 25% four times in five, though small ones can be far off."}, "notes": ["The gradients are for atoms at rest. Vzz is the tensor's principal value of largest size. A coupling is the size of eQVzz/h, for the isotope's tabulated quadrupole moment Q (Stone, IAEA, INDC(NDS)-0833, 2021). A site's number counts its element's sites in the structure's order.", "Spin–orbit coupling is left out, which can move the gradients at and beside In. In our tests it moved some heavy elements' by next to nothing, and Bi's in Bi₂Se₃ by over half."], "caution": "The crystal's structure or ground state is in some doubt; see the notes after the results.", "values": {"sites": {"Cs1": {"Vzz_1e21_V_per_m2": -8.37, "asymmetry": 0.01, "isotope": "133Cs", "quadrupole_coupling_size_MHz": 0.694, "highest_NQR_line_MHz": 0.149}, "Cs2": {"Vzz_1e21_V_per_m2": 10.5, "asymmetry": 0.23, "isotope": "133Cs", "quadrupole_coupling_size_MHz": 0.868, "highest_NQR_line_MHz": 0.185}, "In": {"Vzz_1e21_V_per_m2": 31.7, "asymmetry": 0.28, "Vzz_axis": "along b", "isotope": "115In", "quadrupole_coupling_size_MHz": 591, "highest_NQR_line_MHz": 97.8}, "P": {"Vzz_1e21_V_per_m2": -1.77, "asymmetry": 0.17}}}, "structure": {"cell": {"a": 4.178, "b": 5.654, "c": 13.748}, "sites": [["Cs", "2a", 0, 0, 0], ["Cs", "2b", 0.5, 0, 0.3097], ["In", "2a", 0, 0, 0.6927], ["P", "2b", 0.5, 0, 0.5789]], "relaxed_in": "r²SCAN+rVV10", "starting_structure": "a calculated one from the Alexandria database"}, "ground_state": {"method": "r²SCAN+rVV10", "program": "dft", "energy_above_hull_meV_per_atom": 75, "magnetic_order": "none"}, "notes_on_the_results": {"notes": ["By Löwdin's projections, In's p orbital along the axis of Vzz holds 0.38 electrons, and the two across it 0.69 each on average. These counts move charge from anions to cations, so they compare only between sites with like neighbours, and to about 0.03 electron. In our tests such counts followed large changes of a gradient, but not always those of about 10%.", "The remaining notes are on the crystal's structure and ground state.", "In r²SCAN+rVV10, a gap as narrow as this crystal's is often half the real one, or less."]}, "run_times": {"this_property": ["r²SCAN+rVV10 single point with electric field gradients (4 atoms, 240 k-points): 15 s on 4 vCPUs (Intel Xeon).", "r²SCAN+rVV10 single point (4 atoms, 240 k-points): 22 s on 4 vCPUs (Intel Xeon).", "Together these used 2.5 vCPU-minutes."]}}